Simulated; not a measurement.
{"formula": "MgRuPtSn", "space_group": "Pmmm", "property": "magnetic moments under pressure", "method": {"name": "r²SCAN, from cells of slightly less and more volume with the shape and atoms relaxed, at 0 K", "program": "dft", "known_error": "In our tests of r²SCAN on three strongly magnetic metals, the net moment's fall with pressure was within 12% of the measured one in two of them, but three times too small in YFe₂, and in 29 crystals whose d ln m/d ln V was 1 or more, another meta-GGA found no magnetic order in half, and typically differed by a factor of two in the rest."}, "notes": ["The values leave out spin–orbit coupling."], "caution": "The crystal's structure or ground state is in some doubt; see the notes after the results.", "structure": {"cell": {"a": 3.394, "b": 4.28, "c": 4.411}, "sites": [["Mg", "1a", 0, 0, 0], ["Ru", "1d", 0.5, 0, 0.5], ["Pt", "1f", 0.5, 0.5, 0], ["Sn", "1g", 0, 0.5, 0.5]], "relaxed_in": "r²SCAN", "starting_structure": "a calculated one from the Alexandria database"}, "values": {"log_moment_slope_with_log_volume": null, "hydrostatic_bulk_modulus_GPa": 164}, "ground_state": {"method": "r²SCAN", "program": "dft", "energy_above_hull_meV_per_atom": 86, "magnetic_order": "ferromagnetic", "kind_of_order_is_decided_in_this_method": false}, "notes_on_the_results": {"notes": ["With 2% less and more volume (steps of 0.02 in ln V), and the shape and atoms relaxed, in the same magnetic order, the pressure changes by +3.46 and −3.11 GPa, which is a bulk modulus of 164 GPa. Each 1% of volume changes a by 0.43%, b by 0.24% and c by 0.33%.", "The moments are too weak for a slope, at 0.035 μB per atom. From the squeezed cell to the stretched one, the integral of the spin density's size is 0.013, 0.035 and 0.052 μB per atom.", "The remaining notes are on the crystal's structure and ground state.", "DFT often gives a metal weak moments that the real one lacks, so this one's may not be real.", "The moments vanish in a run with spin–orbit coupling, so the magnetic order that is given may exist only without it."]}, "run_times": {"this_property": ["r²SCAN relaxation in a fixed cell, 7 runs (4 atoms, 3,380 k-points, spin-polarised, 1 step): 19 to 40 s each on 16 vCPUs (Intel Xeon), summing to 3.7 min."]}}